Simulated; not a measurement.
{"formula": "Rb2SnSi3O9", "space_group": "P6_3/m", "property": "phonon spectrum", "method": {"name": "harmonic phonons by finite displacements in r²SCAN", "program": "The DFT code for the forces and phonopy 4.13 for the interpolation, with our own scripts for the force constants and sums", "known_error": "In our tests of r²SCAN on insulators without moments, the highest optical frequency at Γ, without any longitudinal shift, was typically 1.3% from the measured one (91 crystals) and the entropy at 298 K 1.2% (62), with nine in ten within about 6 and 4%, but one soft polar mode was 30% too low."}, "notes": ["The force constants are from frozen waves at 4 distinct wavevectors, on a superlattice that is at least 14 Å across.", "The LO–TO splitting is from Born charges and ε∞ found by perturbation theory with r²SCAN.", "The sums over the modes are given whether or not the crystal survives to each temperature, and leave out anharmonicity and thermal expansion.", "An instability between the calculated wavevectors could be missed, as could a weak one to a uniform strain.", "The Debye temperature is that of a Debye spectrum with the same mean frequency, and can lie far from the usual one, which rests on the sound waves.", "The dispersion's lines are in the reciprocal axes of the conventional cell, and run from Γ up to the wave that doubles the primitive cell. A point with * is interpolated, which is least sure for the lowest branches, and can make a real mode imaginary. At ζ = 0 the longitudinal modes have their shift for that direction.", "The values leave out spin–orbit coupling.", "The remaining notes are on the crystal's structure and ground state.", "The gap in r²SCAN is typically 20 to 30% too narrow, by our tests."], "values": {"has_imaginary_modes": false, "highest_frequency_cm-1": 1162, "optical_frequencies_at_gamma_cm-1": [71, 71, 71, 80, 80, 85, 86, 86, 86, 91, 97, 97, 106, 106, 132, 132, 141, 158, 158, 180, 182, 183, 183, 186, 207, 207, 213, 213, 220, 220, 243, 245, 255, 282, 282, 303, 303, 345, 346, 352, 364, 364, 366, 371, 371, 383, 383, 390, 390, 416, 416, 438, 438, 475, 478, 510, 510, 537, 537, 556, 560, 566, 581, 621, 627, 724, 724, 726, 726, 930, 930, 939, 940, 960, 960, 997, 997, 1012, 1012, 1013, 1013, 1023, 1030, 1034, 1034, 1062, 1162], "frequencies_at_zone_boundary_cm-1": {"M": [43, 56, 66, 68, 72, 74, 75, 77, 79, 83, 84, 87, 87, 96, 97, 108, 108, 116, 140, 143, 144, 156, 178, 179, 183, 188, 194, 198, 212, 218, 219, 223, 233, 240, 240, 241, 264, 280, 285, 307, 317, 342, 359, 361, 364, 365, 371, 379, 381, 384, 405, 427, 430, 445, 459, 460, 473, 484, 510, 523, 539, 540, 550, 553, 553, 582, 610, 620, 717, 720, 739, 741, 929, 938, 939, 945, 957, 997, 999, 1002, 1017, 1018, 1021, 1028, 1029, 1035, 1041, 1046, 1075, 1138], "A": [56, 56, 56, 56, 75, 75, 83, 83, 83, 83, 86, 86, 105, 105, 105, 105, 114, 114, 140, 140, 140, 140, 172, 172, 194, 194, 194, 194, 207, 207, 219, 219, 219, 219, 291, 291, 294, 294, 294, 294, 344, 344, 362, 362, 362, 362, 366, 366, 390, 390, 390, 390, 427, 427, 427, 427, 476, 476, 525, 525, 525, 525, 558, 558, 577, 577, 624, 624, 725, 725, 725, 725, 940, 940, 941, 941, 941, 941, 1012, 1012, 1012, 1012, 1020, 1020, 1020, 1020, 1044, 1044, 1152, 1152], "L": [61, 61, 70, 70, 75, 75, 77, 77, 79, 79, 83, 83, 94, 94, 106, 106, 124, 124, 141, 141, 154, 154, 169, 169, 177, 177, 194, 194, 208, 208, 218, 218, 239, 239, 248, 248, 276, 276, 299, 299, 334, 334, 354, 354, 360, 360, 377, 377, 387, 387, 414, 414, 435, 435, 459, 459, 474, 474, 527, 527, 535, 535, 551, 551, 568, 568, 616, 616, 718, 718, 738, 738, 938, 938, 940, 940, 964, 964, 1016, 1016, 1016, 1016, 1020, 1020, 1032, 1032, 1037, 1037, 1118, 1118]}, "dispersion_cm-1": {"(ζ, 0, 0)": {"ζ = 0": [0, 0, 0, 71, 71, 71, 80, 80, 85, 86, 86, 86, 91, 97, 106, 106, 112, 132, 132, 141, 158, 158, 180, 182, 183, 183, 186, 207, 207, 213, 213, 220, 227, 243, 245, 255, 282, 282, 303, 317, 345, 346, 352, 364, 364, 366, 371, 371, 383, 390, 390, 401, 416, 416, 438, 470, 475, 478, 510, 510, 537, 537, 556, 560, 566, 581, 621, 627, 724, 724, 726, 752, 930, 930, 939, 940, 960, 996, 997, 997, 1012, 1012, 1013, 1023, 1030, 1034, 1034, 1062, 1074, 1162], "ζ = 1/4*": [42, 45, 55, 70, 71, 73, 75, 77, 82, 82, 85, 86, 90, 95, 101, 108, 108, 111, 129, 154, 157, 162, 168, 174, 186, 187, 192, 201, 210, 214, 221, 225, 226, 242, 242, 244, 280, 284, 286, 308, 329, 349, 356, 358, 361, 367, 372, 378, 380, 388, 401, 411, 427, 436, 442, 465, 476, 481, 510, 519, 534, 538, 555, 556, 561, 583, 617, 620, 720, 725, 730, 747, 930, 936, 939, 940, 959, 997, 998, 1000, 1014, 1016, 1021, 1022, 1028, 1034, 1038, 1055, 1076, 1150], "ζ = 1/2": [43, 56, 66, 68, 72, 74, 75, 77, 79, 83, 84, 87, 87, 96, 97, 108, 108, 116, 140, 143, 144, 156, 178, 179, 183, 188, 194, 198, 212, 218, 219, 223, 233, 240, 240, 241, 264, 280, 285, 307, 317, 342, 359, 361, 364, 365, 371, 379, 381, 384, 405, 427, 430, 445, 459, 460, 473, 484, 510, 523, 539, 540, 550, 553, 553, 582, 610, 620, 717, 720, 739, 741, 929, 938, 939, 945, 957, 997, 999, 1002, 1017, 1018, 1021, 1028, 1029, 1035, 1041, 1046, 1075, 1138]}, "(ζ, ζ, 0)": {"ζ = 0": [0, 0, 0, 71, 71, 71, 80, 80, 85, 86, 86, 86, 91, 97, 106, 106, 112, 132, 132, 141, 158, 158, 180, 182, 183, 183, 186, 207, 207, 213, 213, 220, 227, 243, 245, 255, 282, 282, 303, 317, 345, 346, 352, 364, 364, 366, 371, 371, 383, 390, 390, 401, 416, 416, 438, 470, 475, 478, 510, 510, 537, 537, 556, 560, 566, 581, 621, 627, 724, 724, 726, 752, 930, 930, 939, 940, 960, 996, 997, 997, 1012, 1012, 1013, 1023, 1030, 1034, 1034, 1062, 1074, 1162], "ζ = 1/3*": [54, 54, 65, 71, 71, 72, 76, 76, 79, 81, 81, 86, 86, 88, 93, 110, 110, 124, 143, 143, 167, 172, 173, 173, 182, 182, 192, 192, 193, 210, 229, 229, 234, 236, 236, 245, 264, 277, 291, 291, 338, 338, 350, 358, 358, 364, 378, 378, 384, 384, 410, 423, 449, 449, 462, 464, 464, 472, 521, 521, 526, 539, 551, 551, 571, 571, 616, 616, 717, 723, 737, 737, 936, 936, 943, 943, 946, 998, 998, 1011, 1021, 1022, 1022, 1024, 1037, 1037, 1039, 1039, 1071, 1136], "ζ = 1/2": [43, 56, 66, 68, 72, 74, 75, 77, 79, 83, 84, 87, 87, 96, 97, 108, 108, 116, 140, 143, 144, 156, 178, 179, 183, 188, 194, 198, 212, 218, 219, 223, 233, 240, 240, 241, 264, 280, 285, 307, 317, 342, 359, 361, 364, 365, 371, 379, 381, 384, 405, 427, 430, 445, 459, 460, 473, 484, 510, 523, 539, 540, 550, 553, 553, 582, 610, 620, 717, 720, 739, 741, 929, 938, 939, 945, 957, 997, 999, 1002, 1017, 1018, 1021, 1028, 1029, 1035, 1041, 1046, 1075, 1138]}, "(0, 0, ζ)": {"ζ = 0": [0, 0, 0, 71, 71, 71, 80, 80, 85, 86, 86, 91, 94, 97, 97, 106, 106, 132, 132, 141, 158, 158, 180, 182, 183, 183, 186, 207, 207, 213, 213, 220, 220, 243, 255, 282, 282, 303, 303, 305, 345, 346, 352, 364, 364, 371, 371, 375, 383, 383, 390, 390, 416, 416, 438, 438, 475, 478, 510, 510, 537, 537, 556, 560, 572, 581, 621, 627, 724, 724, 726, 726, 930, 930, 939, 940, 960, 960, 997, 997, 1012, 1012, 1013, 1013, 1030, 1034, 1034, 1062, 1139, 1162], "ζ = 1/4*": [29, 29, 53, 69, 69, 72, 82, 82, 83, 85, 85, 90, 97, 98, 98, 119, 119, 123, 123, 135, 149, 149, 174, 178, 193, 193, 195, 200, 200, 212, 212, 222, 222, 223, 274, 285, 285, 301, 301, 301, 344, 344, 358, 362, 362, 366, 366, 372, 387, 387, 391, 391, 419, 419, 435, 435, 475, 478, 515, 515, 533, 533, 557, 560, 574, 580, 622, 626, 725, 725, 726, 726, 933, 933, 939, 940, 953, 953, 1005, 1005, 1012, 1012, 1013, 1013, 1030, 1030, 1034, 1056, 1144, 1159], "ζ = 1/2": [56, 56, 56, 56, 75, 75, 83, 83, 83, 83, 86, 86, 105, 105, 105, 105, 114, 114, 140, 140, 140, 140, 172, 172, 194, 194, 194, 194, 207, 207, 219, 219, 219, 219, 291, 291, 294, 294, 294, 294, 344, 344, 362, 362, 362, 362, 366, 366, 390, 390, 390, 390, 427, 427, 427, 427, 476, 476, 525, 525, 525, 525, 558, 558, 577, 577, 624, 624, 725, 725, 725, 725, 940, 940, 941, 941, 941, 941, 1012, 1012, 1012, 1012, 1020, 1020, 1020, 1020, 1044, 1044, 1152, 1152]}}, "density_of_states": {"bin_width_cm-1": 100, "percent_of_modes": [16, 15, 13, 12, 9, 9, 2, 4, 0, 7, 11, 2]}, "mean_frequency_cm-1": 445, "mean_frequency_by_element_cm-1": {"Rb": 82, "Sn": 219, "Si": 596, "O": 500}, "debye_temperature_of_the_mean_frequency_K": 853, "widest_gap_cm-1": 177, "branch_groups": [{"branches": 58, "range_cm-1": [0, 484], "kinetic_energy_percent": {"O": 57, "Rb": 21, "Si": 13}}, {"branches": 4, "range_cm-1": [510, 540], "kinetic_energy_percent": {"O": 60, "Si": 34}}, {"branches": 4, "range_cm-1": [550, 583], "kinetic_energy_percent": {"O": 77, "Si": 21}}, {"branches": 2, "range_cm-1": [610, 627], "kinetic_energy_percent": {"Si": 54, "O": 44}}, {"branches": 4, "range_cm-1": [717, 752], "kinetic_energy_percent": {"Si": 61, "O": 38}}, {"branches": 16, "range_cm-1": [929, 1062], "kinetic_energy_percent": {"O": 73, "Si": 26}}, {"branches": 2, "range_cm-1": [1071, 1162], "kinetic_energy_percent": {"O": 64, "Si": 36}}], "zero_point_energy_meV_per_atom": 82.7, "vibrational_free_energy_meV_per_atom": {"50 K": 82, "100 K": 80, "200 K": 70, "298 K": 53, "600 K": -32, "1000 K": -196}, "vibrational_entropy_J_per_K_mol_atoms": {"50 K": 2.0, "100 K": 6.0, "200 K": 13.5, "298 K": 19.7, "600 K": 33.5, "1000 K": 45.2}, "isochoric_heat_capacity_J_per_K_mol_atoms": {"50 K": 3.9, "100 K": 8.1, "200 K": 13.7, "298 K": 17.1, "600 K": 21.9, "1000 K": 23.7}, "isochoric_specific_heat_at_298_K_J_per_g_K": 0.496, "mean_on_site_force_constant_N_per_m": {"Rb": 38, "Sn": 465, "Si": 752, "O": 332}, "rms_displacement_along_one_axis_at_298_K_Å": {"Rb": 0.12, "Sn": 0.065, "Si": 0.068, "O": 0.1}, "rms_displacement_along_one_axis_at_0_K_Å": {"Rb": 0.05, "Sn": 0.031, "Si": 0.041, "O": 0.06}, "rms_displacement_by_axis_at_298_K_Å": {"Rb": {"c": 0.122, "perpendicular to c": 0.119}, "Sn": {"c": 0.058, "perpendicular to c": 0.068}, "Si": {"c": 0.071, "perpendicular to c": 0.066}, "O": {"c": 0.106, "perpendicular to c": 0.096}}}, "structure": {"cell": {"a": 7.002, "c": 10.079}, "sites": [["Rb", "4f", "1/3", "2/3", 0.0595], ["Sn", "2b", 0, 0, 0], ["Si", "6h", 0.3834, 0.1369, 0.25], ["O", "6h", 0.4959, 0.4073, 0.25], ["O", "12i", 0.0322, 0.7769, 0.6141]], "relaxed_in": "r²SCAN", "starting_structure": "a measured one from the Crystallography Open Database"}, "ground_state": {"method": "r²SCAN", "program": "dft", "energy_above_hull_meV_per_atom": 0, "magnetic_order": "none"}, "notes_on_the_results": {"notes": ["The optical frequencies at Γ are without the shift of the longitudinal modes, which takes none above the highest.", "The zone's boundary is listed only where a wave doubles the cell. The softest mode there has 55% of its kinetic energy on O and 33% on Sn. O moves furthest."]}, "run_times": {"this_property": ["r²SCAN single point (30 atoms, 48 k-points): 23 s on 4 vCPUs (AMD EPYC).", "r²SCAN single point, 76 runs: from 12 s (30 atoms, 48 k-points) to 33 s (60 atoms, 24 k-points) on 16 vCPUs (AMD EPYC), summing to 30 min.", "r²SCAN DFPT permittivity and Born charges with their ground state (30 atoms, 48 k-points, further k-points of its own for the field's response): 19 s on 16 vCPUs (AMD EPYC).", "phonopy, phonon spectrum and thermal properties from given force constants (30 atoms): 7 s on 4 vCPUs (AMD EPYC).", "phonopy, phonon density of states from given force constants (30 atoms): 3 s on 4 vCPUs (AMD EPYC).", "phonopy, phonon dispersion from given force constants (30 atoms): 2 s on 4 vCPUs (AMD EPYC).", "Together these used 8.2 vCPU-hours."]}}